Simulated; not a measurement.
{"formula": "GaPaCl5", "space_group": "C2/c", "property": "Bader charges", "method": {"name": "r²SCAN+rVV10, with Bader's analysis of the density", "program": "our DFT code", "known_error": "In our tests on over 100 crystals, our DFT code's and VASP's mean charges of an element differed by 0.01 e in the median, and by about 0.3 e at most, in perchlorates, where our DFT code's match a calculation with all the electrons."}, "notes": ["A Bader charge is not an oxidation state: in a salt it's usually smaller, and in an alloy it also counts how the atoms share the space.", "Our own script averages the atoms' charges, and gives any maximum of the density on a bond between two like atoms of a non-metal or metalloid to those atoms.", "The values leave out spin–orbit coupling.", "The remaining notes are on the crystal's structure and ground state.", "Few compounds of Pa have been made, so a missing competing phase is likelier than usual.", "A partly filled 5f shell has several states in r²SCAN, and a calculation can end in one that is up to 0.1 eV per atom above the lowest, with another gap and another ranking of the magnetic orders.", "r²SCAN puts the filled 5f levels of protactinium too high and the empty ones too low, so the real gap may be much wider than r²SCAN's, as it was by 1.5 to 2 eV in our tests of three dioxides.", "With spin–orbit coupling a gap in r²SCAN+rVV10 is usually too narrow, so it needn't be nearer the real one than the gap without.", "r²SCAN+rVV10 can choose the wrong magnetic order, or give one to a crystal that really has none."], "caution": "The crystal's structure or ground state is in some doubt; see the notes after the results.", "structure": {"cell": {"a": 11.48, "b": 7.945, "c": 10.628, "beta": 114.47}, "sites": [["Ga", "4e", 0, 0.4912, 0.25], ["Pa", "4a", 0, 0, 0], ["Cl", "4e", 0, 0.0858, 0.25], ["Cl", "8f", 0.0906, 0.3025, 0.9974], ["Cl", "8f", 0.2281, 0.1213, 0.633]], "relaxed_in": "r²SCAN+rVV10", "starting_structure": "a calculated one from the Alexandria database"}, "values": {"mean_charges_e": {"Ga": 0.8, "Pa": 2.49, "Cl": -0.66}, "mean_basin_volumes_Å3": {"Ga": 25.9, "Pa": 19.8, "Cl": 33.9}}, "ground_state": {"method": "r²SCAN+rVV10", "program": "our DFT code", "energy_above_hull_meV_per_atom": 126, "magnetic_order": "antiferromagnetic", "kind_of_order_is_decided_in_this_method": false}, "notes_on_the_results": {"notes": ["The basins leave out 3% of the cell, where the density is under 0.001 electrons per bohr³.", "The remaining notes are on the crystal's structure and ground state.", "The crystal's relaxation moved far from the starting structure.", "The ground state's moments on protactinium are the spins alone, without the orbital moments that spin–orbit coupling brings. The real moments on protactinium, and their order, may be quite different, or they may vanish.", "The magnetic order is undecided, since the lowest states are too close to rank with confidence.", "The gap depends on the order: in r²SCAN+rVV10 and on the same k-points, another state, with a net moment of 1.0 μB per formula unit, has a gap that is 0.13 eV narrower."]}, "run_times": {"this_property": ["Our DFT code, r²SCAN+rVV10 single point with Bader charges (14 atoms, 98 k-points, spin-polarised): 2.0 min on 16 vCPUs (Intel Xeon)."]}}